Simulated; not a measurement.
{"formula": "Mg3GaSn2", "space_group": "Cmmm", "property": "Bader charges", "method": {"name": "r²SCAN, with Bader's analysis of the density", "program": "our DFT code", "known_error": "In our tests on over 100 crystals, our DFT code's and VASP's mean charges of an element differed by 0.01 e in the median, and by about 0.3 e at most, in perchlorates, where our DFT code's match a calculation with all the electrons."}, "notes": ["A Bader charge is not an oxidation state: in a salt it's usually smaller, and in an alloy it also counts how the atoms share the space.", "Our own script averages the atoms' charges, and gives any maximum of the density on a bond between two like atoms of a non-metal or metalloid to those atoms.", "Electrons between the atoms, as in an electride, count as an atom's unless the density has a maximum there.", "The values leave out spin–orbit coupling.", "The remaining notes are on the crystal's structure and ground state.", "r²SCAN puts grey tin, the reference for Sn, about 0.1 eV per atom too far below white tin, the metal (against the real difference in Mehl et al., arXiv:2010.07168). So a metal's formation energy can be about 0.1 eV too high for each Sn atom, as our fit to measured intermetallics also finds, with a wide scatter. That changes its energy above the hull only where elemental Sn is a competing phase."], "structure": {"cell": {"a": 4.269, "b": 14.299, "c": 4.298}, "sites": [["Mg", "2a", 0, 0, 0], ["Mg", "4j", 0, 0.1645, 0.5], ["Ga", "2c", 0.5, 0, 0.5], ["Sn", "4i", 0, 0.3422, 0]], "relaxed_in": "r²SCAN", "starting_structure": "a calculated one from the Alexandria database"}, "values": {"mean_charges_e": {"Mg": 1.48, "Ga": -1.09, "Sn": -1.68}, "mean_basin_volumes_Å3": {"Mg": 7.5, "Ga": 29.5, "Sn": 39.5}}, "ground_state": {"method": "r²SCAN", "program": "our DFT code", "energy_above_hull_meV_per_atom": 119, "magnetic_order": "none"}, "notes_on_the_results": {"notes": ["The remaining notes are on the crystal's structure and ground state.", "The crystal's relaxation began in space group C2/m with 6 atoms in the primitive cell, and ended within 0.03 Å of the higher symmetry of space group Cmmm."]}, "run_times": {"this_property": ["Our DFT code, r²SCAN single point with Bader charges (6 atoms, 672 k-points): 27 s on 4 vCPUs (AMD EPYC)."]}}